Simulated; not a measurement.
{"material": "amorphous SiO₂/largely crystalline HfO₂ with an oxide layer of 75% Gd and 25% Ge", "family": "dipole layers between amorphous silica and largely crystalline hafnia", "design": {"dopant": "Ge", "codopant": "Gd", "share": 75}, "added_cations_1e14_per_cm2": {"Gd": 5.44, "Ge": 1.81}, "method": "Learned potentials made this structure. NEP89 quenched the two films, and PET-MAD relaxed them, and then, with every mass set to 25 u, melted the middle of the stack at 5000 K, held it at 3200 K for 4.5 ps, cooled it to 1400 K in 9 ps and then to 100 K, and relaxed it. r²SCAN in VASP at 420 eV (PAW, Γ point, dipole correction) then relaxed it for up to 12 steps, towards 0.12 eV/Å. Atoms tagged 0 stayed where the potentials put them, and those tagged 2 moved as one body. A threshold shift is the vacuum step of a blank, which is the same stack with a layer of HfO₂, less this stack's. The learned potential is poor for open 4f shells, so it melted Y in place of Gd, and only the DFT relaxation tells the two apart. There Gd is trivalent, with its 4f electrons held in the core, so their levels are left out of the gap. Our DFT code has no PAW file of Eu, Gd or Yb with 4f in the core, so VASP calculated these cells. The undoped ones are our DFT code's.", "check_against_measurements": "This method missed its check: for six elements, differences between mean shifts were 0.32 V off, where 0.25 was allowed and predicting no change gives 0.44. That supports a large change's direction, and not its size. The other quantities are unchecked. Measured with Gd alone, in other stacks: about −0.35 V from a cap of unknown dose, though +0.11 V without the gate's silicon overlayer (Caraveo-Frescas et al., Applied Physics Letters, 2012). No measured shift was compared for Ge.", "limits": "There is no silicon channel, gate metal or fixed charge, and the layer was put at the interface by hand. The potentials have no explicit long-range electrostatics. PET-MAD's energies favour large dipoles more than r²SCAN's do, so it probably exaggerates differences between layers. The slab's free faces can set its gap. The melt's height is fixed by an assumed volume for each oxide, which the added thickness mostly repeats.", "note": "This is one small glass. Its step scatters from glass to glass by 0.6 to 1.2 V, depending on the layer, so only the mean of many is a prediction. A state's shares are of its weight inside VASP's PAW spheres, and another division would give other shares.", "zero_of_the_shifts": "The blank only adds HfO₂ to HfO₂, which should shift nothing, yet its vacuum step lies 0.26 ± 0.05 V from that of the stack with no layer, for an unknown cause. So the zero of these shifts is unsure by about that much, and those from the blank were mostly more negative than the measured ones.", "threshold_shift_of_all_cells_V": {"mean": -0.382, "standard_error": 0.074, "cells": 127, "mean_from_the_stack_with_no_layer": -0.122}, "r2SCAN": {"vacuum_step_hafnia_less_silica_eV": -1.9, "slab_gap_eV": 2.657, "highest_filled_state_shares": {"O": 0.95, "Si": 0.0, "Hf": 0.0, "Gd": 0.04, "Ge": 0.0}, "lowest_empty_state_shares": {"O": 0.37, "Si": 0.0, "Hf": 0.26, "Gd": 0.01, "Ge": 0.35}, "threshold_shift_V": 0.223, "largest_force_left_eV_per_angstrom": 0.067, "dopants": {"Gd": {"effective_coordination_number": 5.07, "oxygen_bond_angstrom": 2.289, "share_of_its_oxygens_on_Si": 0.54, "share_of_its_oxygens_on_Hf": 0.54}, "Ge": {"effective_coordination_number": 3.94, "oxygen_bond_angstrom": 1.78, "share_of_its_oxygens_on_Si": 0.0, "share_of_its_oxygens_on_Hf": 0.88}}, "Si_O_Si_bridges": 40, "oxygens_on_one_Si": 16, "O_O_bonds": 0}, "structure_from_the_learned_potentials": {"cell_angstrom": [10.5, 10.5, 29.0], "elements": "O O O O Si O O Si Si Si O O Si O O O O Si Si O O O O O Si Si O Si O O O O O Si Si Si O Si Si Si Si O O O O O O Si O O O O O O O O O O Si Si Si O O Si O O Si O O O Si O O O Hf O O Hf O O O Hf O O Hf O Hf Hf O O O O Hf Hf Hf O O O Hf Hf O O O O O O O Hf Hf Hf Hf O O Hf Hf O O O O Hf O O Hf Hf O Hf O Hf O O O Hf O O O O O O Hf O O O O O Gd Gd O Gd O O Ge O O Gd O O O O Ge Gd O Gd O O O", "tags": "010010111110011101101110100110101000000001110010011010100001000001101110212112121222212221121112211222222211111112221111121121121212121222221211111111111111111111111", "positions_angstrom": [[6.782, 2.084, 7.604], [7.9, 8.536, 11.092], [2.41, 1.189, 8.401], [6.141, 0.869, 5.364], [1.477, 6.787, 12.007], [6.708, 7.78, 6.633], [8.394, 8.145, 14.229], [9.355, 3.358, 12.162], [10.266, 5.299, 9.95], [9.461, 9.404, 14.271], [10.033, 2.27, 15.636], [4.824, 8.987, 5.485], [7.979, 6.825, 7.051], [5.163, 2.771, 11.845], [4.586, 5.507, 10.495], [1.101, 5.904, 10.649], [10.348, 5.186, 8.286], [2.36, 0.43, 9.834], [8.06, 7.388, 9.905], [9.706, 1.882, 8.007], [9.328, 4.352, 13.435], [9.828, 10.127, 12.853], [9.029, 6.235, 10.456], [5.014, 4.557, 7.801], [4.711, 2.118, 10.43], [10.426, 5.354, 6.671], [1.465, 5.712, 6.219], [0.985, 1.953, 16.202], [2.262, 9.374, 9.364], [2.702, 5.34, 8.496], [9.867, 3.9, 10.698], [10.083, 3.88, 6.114], [7.864, 2.66, 12.051], [9.359, 0.531, 8.841], [7.016, 2.098, 5.991], [4.957, 0.007, 6.092], [5.346, 5.989, 5.543], [6.513, 0.741, 8.461], [1.21, 9.049, 8.124], [5.143, 7.518, 6.152], [9.977, 2.309, 6.46], [6.451, 7.105, 9.95], [1.308, 0.507, 11.086], [3.14, 6.849, 12.282], [9.336, 6.486, 6.175], [7.905, 10.429, 8.48], [3.656, 0.877, 10.692], [2.366, 6.455, 7.37], [0.948, 1.643, 6.125], [0.83, 6.111, 13.296], [6.008, 1.329, 9.864], [7.331, 5.355, 7.24], [1.22, 8.347, 11.817], [8.602, 1.874, 5.651], [3.972, 3.257, 9.582], [1.222, 7.476, 7.915], [6.362, 3.542, 5.591], [3.753, 7.246, 7.016], [2.174, 0.802, 6.805], [6.296, 8.05, 11.339], [5.979, 4.816, 6.521], [10.334, 9.829, 8.4], [5.356, 10.391, 7.69], [4.13, 4.898, 9.118], [1.809, 9.721, 6.777], [5.134, 9.106, 11.378], [6.47, 2.97, 12.811], [3.577, 0.885, 5.985], [9.382, 0.773, 10.425], [6.135, 7.052, 12.655], [10.317, 0.685, 11.745], [8.545, 7.534, 8.37], [7.729, 5.82, 21.809], [0.731, 4.773, 17.736], [2.478, 6.939, 22.106], [2.523, 4.494, 19.611], [2.208, 6.553, 16.011], [9.48, 1.687, 22.107], [0.218, 10.252, 18.648], [7.727, 8.346, 21.617], [6.431, 6.589, 15.819], [4.228, 4.355, 23.206], [4.219, 3.099, 21.623], [5.978, 8.312, 23.569], [2.477, 1.69, 22.107], [5.644, 9.573, 19.027], [5.98, 6.938, 22.101], [4.227, 9.604, 23.204], [2.48, 5.505, 23.636], [6.47, 4.563, 13.136], [10.358, 2.119, 12.492], [0.725, 8.345, 21.62], [7.58, 8.378, 19.504], [2.323, 0.492, 18.36], [4.111, 3.262, 19.356], [5.981, 5.504, 23.629], [0.726, 3.096, 21.625], [6.131, 1.831, 19.778], [4.117, 8.271, 19.4], [5.979, 1.688, 22.106], [9.479, 3.06, 23.577], [2.475, 8.312, 23.575], [5.978, 0.252, 23.632], [2.479, 0.254, 23.633], [4.227, 0.573, 21.814], [7.727, 3.096, 21.622], [5.812, 4.318, 19.381], [9.539, 6.059, 17.858], [7.752, 3.562, 19.453], [0.772, 3.479, 19.462], [2.463, 5.926, 17.931], [3.846, 4.561, 13.94], [3.042, 9.127, 17.605], [0.728, 9.601, 23.204], [7.729, 9.6, 23.202], [9.479, 0.25, 23.634], [4.362, 6.791, 18.025], [2.407, 7.103, 19.865], [5.968, 7.279, 20.012], [2.089, 8.625, 15.794], [9.443, 7.46, 19.926], [7.729, 0.571, 21.815], [4.696, 5.568, 12.48], [5.859, 5.373, 17.345], [9.477, 8.309, 23.572], [0.818, 8.472, 19.562], [6.444, 0.432, 16.812], [7.73, 4.354, 23.202], [6.231, 3.682, 16.353], [9.477, 5.503, 23.631], [9.644, 1.985, 20.045], [0.729, 4.352, 23.209], [2.426, 1.944, 19.945], [5.977, 3.063, 23.574], [4.196, 1.481, 18.092], [0.729, 0.569, 21.814], [0.73, 5.818, 21.816], [2.477, 3.063, 23.579], [9.48, 6.937, 22.102], [4.22, 8.348, 21.62], [7.717, 5.155, 18.142], [4.227, 5.822, 21.814], [9.547, 4.556, 19.633], [8.113, 7.832, 17.664], [0.732, 4.9, 14.964], [7.092, 8.753, 15.982], [3.891, 4.308, 17.452], [4.296, 3.148, 15.383], [9.406, 5.75, 15.915], [3.299, 9.086, 14.41], [9.33, 0.865, 18.742], [8.05, 10.288, 19.14], [2.027, 3.013, 15.556], [7.833, 1.948, 15.728], [0.299, 8.921, 15.024], [6.198, 2.129, 14.162], [8.356, 2.174, 17.95], [2.504, 9.685, 19.91], [5.846, 0.704, 18.418], [3.169, 9.137, 12.283], [8.524, 10.372, 15.228], [7.912, 6.0, 14.14], [1.731, 0.48, 16.308], [0.906, 2.125, 17.898], [0.701, 7.365, 17.936]]}, "structure_after_r2SCAN": {"cell_angstrom": [10.5, 10.5, 29.0], "elements": "O O O O Si O O Si Si Si O O Si O O O O Si Si O O O O O Si Si O Si O O O O O Si Si Si O Si Si Si Si O O O O O O Si O O O O O O O O O O Si Si Si O O Si O O Si O O O Si O O O Hf O O Hf O O O Hf O O Hf O Hf Hf O O O O Hf Hf Hf O O O Hf Hf O O O O O O O Hf Hf Hf Hf O O Hf Hf O O O O Hf O O Hf Hf O Hf O Hf O O O Hf O O O O O O Hf O O O O O Gd Gd O Gd O O Ge O O Gd O O O O Ge Gd O Gd O O O", "tags": "010010111110011101101110100110101000000001110010011010100001000001101110212112121222212221121112211222222211111112221111121121121212121222221211111111111111111111111", "positions_angstrom": [[6.782, 2.084, 7.604], [7.956, 8.649, 11.027], [2.41, 1.189, 8.401], [6.141, 0.869, 5.364], [1.496, 6.9, 11.921], [6.708, 7.78, 6.633], [8.503, 8.383, 14.182], [9.403, 3.446, 12.116], [10.33, 5.389, 9.926], [9.618, 9.586, 14.24], [10.342, 2.617, 15.41], [4.824, 8.987, 5.485], [7.979, 6.825, 7.051], [5.193, 2.805, 11.792], [4.592, 5.537, 10.479], [1.17, 6.064, 10.531], [10.348, 5.186, 8.286], [2.375, 0.447, 9.812], [8.096, 7.43, 9.91], [9.706, 1.882, 8.007], [9.267, 4.337, 13.466], [9.889, 10.228, 12.788], [9.087, 6.304, 10.481], [5.014, 4.557, 7.801], [4.714, 2.139, 10.405], [10.426, 5.354, 6.671], [1.465, 5.712, 6.219], [1.229, 2.177, 16.039], [2.274, 9.383, 9.363], [2.702, 5.34, 8.496], [10.01, 4.005, 10.713], [10.083, 3.88, 6.114], [7.917, 2.792, 11.837], [9.359, 0.531, 8.841], [7.016, 2.098, 5.991], [4.957, 0.007, 6.092], [5.346, 5.989, 5.543], [6.513, 0.741, 8.461], [1.21, 9.049, 8.124], [5.143, 7.518, 6.152], [9.977, 2.309, 6.46], [6.49, 7.138, 9.998], [1.33, 0.579, 11.044], [3.15, 6.988, 12.216], [9.336, 6.486, 6.175], [7.905, 10.429, 8.48], [3.662, 0.902, 10.681], [2.366, 6.455, 7.37], [0.948, 1.643, 6.125], [0.796, 6.122, 13.128], [6.006, 1.342, 9.852], [7.331, 5.355, 7.24], [1.203, 8.457, 11.804], [8.602, 1.874, 5.651], [3.951, 3.267, 9.569], [1.222, 7.476, 7.915], [6.362, 3.542, 5.591], [3.753, 7.246, 7.016], [2.174, 0.802, 6.805], [6.352, 8.204, 11.297], [5.979, 4.816, 6.521], [10.334, 9.829, 8.4], [5.356, 10.391, 7.69], [4.13, 4.898, 9.118], [1.809, 9.721, 6.777], [5.177, 9.238, 11.248], [6.547, 3.148, 12.619], [3.577, 0.885, 5.985], [9.388, 0.833, 10.406], [6.176, 7.288, 12.667], [10.351, 0.779, 11.693], [8.545, 7.534, 8.37], [7.94, 6.215, 21.558], [0.947, 5.083, 17.522], [2.689, 7.334, 21.854], [2.722, 4.823, 19.394], [2.443, 6.822, 15.836], [9.691, 2.082, 21.856], [0.406, 10.576, 18.505], [7.938, 8.741, 21.366], [6.56, 6.908, 15.686], [4.439, 4.75, 22.954], [4.43, 3.494, 21.371], [6.189, 8.706, 23.317], [2.688, 2.085, 21.856], [5.861, 9.9, 18.731], [6.191, 7.332, 21.849], [4.438, 9.999, 22.952], [2.692, 5.9, 23.384], [6.552, 4.754, 12.868], [10.394, 2.202, 12.457], [0.936, 8.74, 21.368], [7.79, 8.772, 19.264], [2.546, 0.811, 18.199], [4.32, 3.599, 19.142], [6.192, 5.898, 23.378], [0.937, 3.491, 21.373], [6.341, 2.192, 19.561], [4.332, 8.611, 19.169], [6.19, 2.083, 21.854], [9.69, 3.455, 23.326], [2.686, 8.707, 23.324], [6.189, 0.647, 23.381], [2.69, 0.649, 23.382], [4.438, 0.968, 21.562], [7.938, 3.49, 21.37], [6.013, 4.646, 19.188], [9.724, 6.398, 17.671], [7.969, 3.929, 19.225], [0.974, 3.824, 19.227], [2.686, 6.226, 17.734], [4.011, 4.751, 13.873], [3.26, 9.434, 17.454], [0.939, 9.996, 22.953], [7.94, 9.995, 22.951], [9.69, 0.645, 23.383], [4.554, 7.106, 17.842], [2.62, 7.457, 19.643], [6.193, 7.663, 19.777], [2.26, 8.865, 15.702], [9.658, 7.845, 19.7], [7.94, 0.966, 21.564], [4.762, 5.798, 12.428], [6.048, 5.693, 17.18], [9.688, 8.704, 23.32], [1.029, 8.802, 19.322], [6.594, 0.891, 16.539], [7.941, 4.749, 22.951], [6.521, 4.059, 16.149], [9.688, 5.898, 23.38], [9.819, 2.354, 19.81], [0.94, 4.747, 22.957], [2.626, 2.299, 19.723], [6.188, 3.458, 23.322], [4.394, 1.807, 17.899], [0.94, 0.964, 21.563], [0.941, 6.213, 21.564], [2.688, 3.458, 23.328], [9.691, 7.332, 21.851], [4.431, 8.743, 21.368], [7.897, 5.551, 18.001], [4.438, 6.217, 21.563], [9.767, 4.918, 19.4], [8.312, 8.167, 17.465], [0.871, 5.007, 14.893], [7.153, 9.106, 15.812], [4.132, 4.615, 17.28], [4.574, 3.296, 15.282], [9.548, 5.971, 15.783], [3.464, 9.341, 14.321], [9.551, 1.246, 18.469], [8.206, 10.697, 18.82], [2.324, 3.201, 15.471], [8.117, 2.344, 15.448], [0.479, 9.084, 14.918], [6.37, 2.351, 14.013], [8.586, 2.585, 17.698], [2.709, 10.03, 19.716], [6.097, 1.064, 18.187], [3.193, 9.299, 12.192], [8.778, 10.635, 15.199], [7.993, 6.204, 14.035], [1.879, 0.68, 16.176], [1.06, 2.389, 17.722], [0.914, 7.69, 17.7]]}, "run_times": ["melt and quench of 2 cells with the learned potential PET-MAD, 64 runs (165 atoms): 3,140 to 6,475 s each on 4 vCPUs (AMD EPYC, Intel Xeon).", "r²SCAN relaxation in VASP, 128 runs (165 atoms): 1,196 to 7,557 s each on 16 vCPUs (AMD EPYC, Intel Xeon).", "HSE06 single point in VASP, 4 runs (165 atoms): 1,632 to 2,377 s each on 16 vCPUs (AMD EPYC)."]}